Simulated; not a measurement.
{"formula": "Ba2Ag3AuGa4", "space_group": "P-4m2", "property": "orbital make-up of the electronic states", "method": {"name": "r²SCAN, with Löwdin's projections of the states", "program": "our DFT code", "known_error": "In our tests on 61 crystals, our DFT code and VASP agreed within 0.05 eV on a centre and 1 point on a share nine times in ten, but another choice of orbitals often changes a share by 10 to 60% of itself, and typically moves a centre by 0.1 eV, or by 0.3 for an early metal's d and 0.7 for a metal's p."}, "notes": ["Our DFT code projects the states on free atoms' orbitals, made orthogonal by Löwdin's method, and our own script averages over energy, so counts and shares are approximate.", "A shell's centre is the mean energy of the middle 80% of its filled states, over all its element's atoms, and its marks are the means around their 10% and 90% points. Its count includes its share of the bonds, so a formally empty shell has one too.", "Energies are from the Fermi level, and states are counted down to −12 eV, or −17 for Ba 5p, Ga 4s and Ga 4p. A shell may have gaps between its marks, so its centre is a mean and needn't be a level. Weight in a distant band can pull a mark far out, and the centre too.", "Densities of states are of both spins, and are converged to about 5%, except beside narrow peaks and in dips. Those at the Fermi level are averaged over about 0.1 eV, so beside a steep edge they take in its tail.", "The rest of the states lies in shells that aren't named, such as most elements' outer s, or in no orbital, as between the atoms. Most metals' empty p shells aren't projected on, so their neighbours' counts and shares take in part of that weight.", "The empty d shell of Ba is projected on for the shares, and not for the counts.", "The d shell of Ba is wide enough to take in part of the neighbours' states, so its weight at the Fermi level can be too high.", "These states are calculated without spin–orbit coupling, which would split Au 5d and Ba 5p."], "structure": {"cell": {"a": 4.659, "c": 10.762}, "sites": [["Ba", "2g", 0, 0.5, 0.2516], ["Ag", "1a", 0, 0, 0], ["Ag", "2g", 0, 0.5, 0.6282], ["Au", "1b", 0.5, 0.5, 0], ["Ga", "1c", 0.5, 0.5, 0.5], ["Ga", "1d", 0, 0, 0.5], ["Ga", "2g", 0, 0.5, 0.8829]], "relaxed_in": "r²SCAN", "starting_structure": "a calculated one from the Alexandria database"}, "values": {"filled_shells": {"Ba 5p": {"electrons_per_atom": 6.0, "centre_eV": -13.58, "lower_mark_eV": -13.7, "upper_mark_eV": -12.9}, "Ag 4d": {"electrons_per_atom": 9.8, "centre_eV": -5.14, "lower_mark_eV": -5.9, "upper_mark_eV": -4.3}, "Au 5d": {"electrons_per_atom": 9.6, "centre_eV": -4.82, "lower_mark_eV": -5.9, "upper_mark_eV": -3.7}, "Ga 4s": {"electrons_per_atom": 1.5, "centre_eV": -5.99, "lower_mark_eV": -8.1, "upper_mark_eV": -1.7}, "Ga 4p": {"electrons_per_atom": 2.5, "centre_eV": -2.35, "lower_mark_eV": -6.5, "upper_mark_eV": -0.2}}, "states_at_the_fermi_level_per_eV_per_atom": 0.57, "mean_states_per_eV_per_atom_in_ranges_from_the_fermi_level": {"−1.5 to 0 eV": 0.46, "−0.3 to 0 eV": 0.61, "0 to 0.3 eV": 0.54, "0 to 1.5 eV": 0.44}, "shares_at_the_fermi_level_percent": {"Ga 4p": 59, "Ba 5d": 24, "Ag 4d": 4, "Ga 4s": 3, "Au 5d": 2, "the rest": 8}, "states_at_the_fermi_level_per_eV_per_atom_of_its_element": {"Ba 5d": 0.68, "Ag 4d": 0.073, "Au 5d": 0.11, "Ga 4s": 0.049, "Ga 4p": 0.85}}, "ground_state": {"method": "r²SCAN", "program": "our DFT code", "energy_above_hull_meV_per_atom": 67, "magnetic_order": "none"}, "notes_on_the_results": {"notes": ["Within 1.5 eV of the Fermi level the density of states, per eV and atom and averaged over about 0.1 eV, is highest (0.63) at −0.15 eV. It stays above half of that from −1.43 to +1.48 eV. Within 1.5 eV of the Fermi level it is lowest (0.29) at the lower end of that range."]}, "run_times": {"this_property": ["Our DFT code, r²SCAN single point with density of states, 2 runs (10 atoms, 256 k-points, 1,176-point k-mesh for the density of states): 39 s each on 16 vCPUs (AMD EPYC).", "Of these, the runs added for the analysis of the shells (methods run: r²SCAN) used 10 vCPU-minutes.", "Of these, the runs added for the analysis of the Fermi level (methods run: r²SCAN) used 10 vCPU-minutes.", "A calculation may also rest on runs that weren't added for it."]}}